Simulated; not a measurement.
{"formula": "Zr4CuN2", "space_group": "Cmcm", "property": "orbital make-up of the electronic states", "method": {"name": "r²SCAN, with Löwdin's projections of the states", "program": "our DFT code", "known_error": "In our tests on 61 crystals, our DFT code and VASP agreed within 0.05 eV on a centre and 1 point on a share nine times in ten, but another choice of orbitals often changes a share by 10 to 60% of itself, and typically moves a centre by 0.1 eV, or by 0.3 for an early metal's d and 0.7 for a metal's p."}, "notes": ["Our DFT code projects the states on free atoms' orbitals, made orthogonal by Löwdin's method, and our own script averages over energy, so counts and shares are approximate.", "A shell's centre is the mean energy of the middle 80% of its filled states, over all its element's atoms, and its marks are the means around their 10% and 90% points. Its count includes its share of the bonds, so a formally empty shell has one too.", "What a shell has below the lowest energy that is counted, as in the 2s bands of N, O and F, is left out, so its count can be short.", "Energies are from the Fermi level, and states are counted down to −12 eV. A shell may have gaps between its marks, so its centre is a mean and needn't be a level. Weight in a distant band can pull a mark far out, and the centre too.", "Densities of states are of both spins, and are converged to about 5%, except beside narrow peaks and in dips. Those at the Fermi level are averaged over about 0.1 eV, so beside a steep edge they take in its tail.", "The rest of the states lies in shells that aren't named, such as most elements' outer s, or in no orbital, as between the atoms. Most metals' empty p shells aren't projected on, so their neighbours' counts and shares take in part of that weight."], "values": {"filled_shells": {"Zr 4d": {"electrons_per_atom": 2.8, "centre_eV": -2.34, "lower_mark_eV": -5.3, "upper_mark_eV": -0.4}, "Cu 3d": {"electrons_per_atom": 9.6, "centre_eV": -3.51, "lower_mark_eV": -3.9, "upper_mark_eV": -3.0}, "N 2p": {"electrons_per_atom": 4.1, "centre_eV": -4.73, "lower_mark_eV": -5.8, "upper_mark_eV": -3.3}}, "states_at_the_fermi_level_per_eV_per_atom": 0.4, "mean_states_per_eV_per_atom_in_ranges_from_the_fermi_level": {"−1.5 to 0 eV": 0.68, "−0.3 to 0 eV": 0.55, "0 to 0.3 eV": 0.35, "0 to 1.5 eV": 0.41}, "shares_at_the_fermi_level_percent": {"Zr 4d": 77, "N 2p": 6, "Cu 3d": 5, "the rest": 12}, "states_at_the_fermi_level_per_eV_per_atom_of_its_element": {"Zr 4d": 0.54, "Cu 3d": 0.14, "N 2p": 0.085}}, "structure": {"cell": {"a": 3.317, "b": 11.075, "c": 11.663}, "sites": [["Zr", "4a", 0, 0, 0], ["Zr", "4c", 0, 0.4291, 0.25], ["Zr", "8f", 0, 0.2622, 0.6077], ["Cu", "4c", 0, 0.1167, 0.25], ["N", "8f", 0, 0.3672, 0.0615]], "relaxed_in": "r²SCAN", "starting_structure": "a calculated one from the Alexandria database"}, "ground_state": {"method": "r²SCAN", "program": "our DFT code", "energy_above_hull_meV_per_atom": 0, "magnetic_order": "none"}, "notes_on_the_results": {"notes": ["Within 1.5 eV of the Fermi level the density of states, per eV and atom and averaged over about 0.1 eV, is highest (0.87) at −1.20 eV. It stays above half of that from −1.83 to −0.03 eV, which reaches beyond those 1.5 eV. Within 1.5 eV of the Fermi level it is lowest (0.31) at +0.35 eV."]}, "run_times": {"this_property": ["Our DFT code, r²SCAN single point with density of states (14 atoms, 363 k-points, 2,646-point k-mesh for the density of states): 57 s on 16 vCPUs (AMD EPYC)."]}}